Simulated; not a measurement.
{"formula": "Sc2Ni3Si", "space_group": "P6_3/mmc", "property": "surface energy and work function", "of": {"face": "(0 0 0 1)", "terminations": ["3 Ni, with Sc at 1.46 Å beneath it as cut", "Sc, with Si at 0.45 Å beneath it as cut"]}, "method": {"name": "r²SCAN on a slab", "program": "dft", "known_error": "In our r²SCAN tests, work functions were 0.2 eV too low on average and up to 0.7 (37 faces of 16 crystals), and five elements' mean surface energies within 21% of measurement; compounds' are untested."}, "notes": ["The slab has no spin, so any moment that Ni would take up at the face is left out.", "The surface stress is rough: in our test on one face of a metal, it went from 0.8 to 1.9 N/m with the mesh and the thickness.", "The cut breaks 42.1 Sc–Ni (2.76 to 2.88 Å), 14.0 Ni–Si (2.40 Å) and 4.7 Sc–Sc (2.92 Å) bonds per nm², for the two new faces together.", "The slab's two sides differ, so its energy and stress are their means, and any pair of numbers is in the order of the terminations.", "The slab is bare and stoichiometric. A learned potential (PET-OMat) chose its cut and starting positions, from which r²SCAN relaxed it, with its middle held. A reconstruction may have been missed, and no other thickness was tried."], "values": {"mean_surface_energy_J_per_m2": 1.95, "work_function_eV": [4.6, 3.33], "mean_tensile_surface_stress_averaged_over_directions_N_per_m": 1.5, "outer_atoms_move_out_from_slab_middle_A": [{"Ni": -0.19}, {"Sc": -0.07}]}, "structure": {"cell": {"a": 4.967, "c": 7.649}, "sites": [["Sc", "4f", "1/3", "2/3", 0.0594], ["Ni", "6h", 0.8322, 0.6644, 0.25], ["Si", "2a", 0, 0, 0]], "relaxed_in": "r²SCAN", "starting_structure": "a calculated one from the Materials Cloud three-dimensional crystals database, as copied in the data set Massive Atomic Diversity", "slab": {"atoms": 24, "thickness_A": 15.3, "surface_cell": {"a": 4.97, "b": 4.97, "gamma": 120.0}}}, "ground_state": {"method": "r²SCAN", "program": "dft", "energy_above_hull_meV_per_atom": 0, "magnetic_order": "none"}, "notes_on_the_results": {"notes": ["Another cut of this face gives 2.03 J/m², as the mean of its two sides."]}, "run_times": {"this_property": ["The learned potential PET-OMat, first guess at the structure, which DFT may not use (12 atoms): 9 s on 4 vCPUs (AMD EPYC).", "The learned potential PET-OMat, screening and relaxations of candidate slabs, 3 runs (at most 112 atoms): from 61 s (1 face) to 2.1 min (12 faces) on 16 vCPUs (AMD EPYC), summing to 4.2 min.", "r²SCAN relaxation in a fixed cell, 3 runs (cell with vacuum, 5 steps): from 13 s (24 atoms, 64 k-points) to 98 s (48 atoms, 40 k-points) on 16 vCPUs, summing to 3.0 min.", "r²SCAN relaxation in a fixed cell (36 atoms, 40 k-points, cell with vacuum, 4 steps): 2.8 min on 4 vCPUs (Intel Xeon).", "r²SCAN single point (48 atoms, 55 k-points, cell with vacuum): 4 s on one H100 GPU.", "r²SCAN single point, 2 runs (12 atoms): 29 s (1,089 k-points) and 4.2 min (1,265 k-points) on 4 vCPUs (Intel Xeon).", "r²SCAN single point, 5 runs: from 11 s (24 atoms, 121 k-points, cell with vacuum) to 2.0 min (48 atoms, 77 k-points, cell with vacuum) on 16 vCPUs, summing to 4.0 min.", "Together these used 3.5 vCPU-hours and 4 s of an H100.", "These runs were for 4 cuts of its faces together."]}}